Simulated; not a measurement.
{"formula": "LiGaMo2O8", "space_group": "P-1", "property": "Seebeck coefficient against doping and temperature", "of": {"carriers": "holes"}, "method": {"name": "Boltzmann equation at a constant relaxation time, on HSE06's bands with spin–orbit coupling, as our own script fitted them to its levels and r²SCAN's", "program": "The DFT code and BoltzTraP2 26.3.1", "known_error": "In our only tests with gaps over 1 eV in r²SCAN, on three oxides and TiCoSb, whose gaps reach 2.2 eV, it fell short of all 14 measured coefficients, typically by a third."}, "notes": ["BoltzTraP2 interpolated the bands from 71 k-points that symmetry leaves distinct, and misses further points near the edges by about 4 meV.", "Each mass is that of one parabolic band with as many holes and the same conductivity or Seebeck coefficient.", "The values without an axis are for grains of all orientations side by side. In so low a symmetry the axes are the conductivity's principal ones, which are found anew at each doping and temperature.", "While one sign of carrier conducts, the coefficient depends on how the relaxation time changes with energy, and not on its length. The second set of values has scattering in proportion to the density of states, which in doped crystals missed measurements by more, nearly always falling short, and sometimes had the wrong sign.", "Doping only moves the Fermi level in the static crystal's bands, which is crude at 10²¹ per cm³. Phonon drag and polarons are left out, and whether the crystal can be so doped or so heated isn't calculated.", "The remaining notes are on the crystal's structure and ground state.", "In a wide-gap oxide of Ti, V, Nb, Ta, Mo or W, the gap in r²SCAN is typically 0 to 15% below the measured edge of absorption, by our tests."], "caution": "Some of these results are doubtful; see the notes after them.", "values": {"net_doping_per_cm3": [1e+18, 1e+19, 1e+20, 1e+21], "seebeck_coefficient_microvolt_per_K": {"300 K": [757, 559, 360, 158], "600 K": [831, 633, 435, 240], "900 K": [877, 679, 480, 284]}, "seebeck_coefficient_with_scattering_by_density_of_states_microvolt_per_K": {"300 K": [746, 547, 350, 160], "600 K": [828, 630, 432, 237], "900 K": [868, 670, 471, 274]}, "seebeck_coefficient_by_axis_microvolt_per_K": {"best conducting": {"300 K": [747, 548, 349, 143], "600 K": [793, 594, 396, 198], "900 K": [896, 697, 499, 301]}, "second": {"300 K": [764, 565, 367, 168], "600 K": [859, 660, 463, 269], "900 K": [843, 645, 447, 252]}, "third": {"300 K": [778, 580, 381, 184], "600 K": [860, 661, 463, 267], "900 K": [894, 696, 498, 300]}}, "conductivity_over_relaxation_time_1e18_per_ohm_m_s": {"300 K": [0.0016, 0.016, 0.16, 1.3], "600 K": [0.001, 0.01, 0.099, 0.93], "900 K": [0.00082, 0.0082, 0.082, 0.79]}, "conductivity_over_relaxation_time_by_axis_1e18_per_ohm_m_s": {"best conducting": {"300 K": [0.0025, 0.025, 0.24, 2.0], "600 K": [0.0013, 0.013, 0.12, 1.1], "900 K": [0.001, 0.01, 0.1, 1.0]}, "second": {"300 K": [0.0015, 0.015, 0.15, 1.3], "600 K": [0.0011, 0.011, 0.11, 1.1], "900 K": [0.00086, 0.0086, 0.085, 0.79]}, "third": {"300 K": [0.00081, 0.0081, 0.08, 0.7], "600 K": [0.00064, 0.0064, 0.064, 0.61], "900 K": [0.00059, 0.0059, 0.058, 0.57]}}, "fermi_level_below_the_valence_band_top_eV": {"300 K": [-0.19, -0.13, -0.07, 0.0], "600 K": [-0.42, -0.3, -0.18, -0.05], "900 K": [-0.66, -0.48, -0.3, -0.12]}, "conductivity_mass_in_electron_masses": {"300 K": [18, 18, 18, 21], "600 K": [28, 28, 28, 30], "900 K": [34, 34, 34, 36]}, "seebeck_mass_in_electron_masses": {"300 K": [7.7, 7.7, 7.6, 6.6], "600 K": [6.8, 6.8, 6.8, 6.8], "900 K": [6.5, 6.5, 6.5, 6.5]}, "highest_power_factor_over_relaxation_time_1e10_W_per_m_K2_s": {"300 K": 3.6, "600 K": 5.3, "900 K": 6.4}, "doping_at_that_power_factor_per_cm3": {"300 K": 6e+20, "600 K": 1e+21, "900 K": 1e+21}, "seebeck_coefficient_at_that_power_factor_microvolt_per_K": {"300 K": 203, "600 K": 240, "900 K": 284}, "gap_of_these_bands_eV": 5.03}, "structure": {"cell": {"a": 6.719, "b": 7.09, "c": 7.309, "alpha": 91.03, "beta": 110.51, "gamma": 105.15}, "sites": [["Li", "2i", 0.229, 0.0518, 0.2496], ["Ga", "2i", 0.4048, 0.5998, 0.8199], ["Mo", "2i", 0.1774, 0.5334, 0.2842], ["Mo", "2i", 0.3314, 0.0755, 0.7872], ["O", "2i", 0.0914, 0.9822, 0.8299], ["O", "2i", 0.1146, 0.5518, 0.8465], ["O", "2i", 0.2412, 0.5396, 0.5404], ["O", "2i", 0.2525, 0.0753, 0.5381], ["O", "2i", 0.2807, 0.773, 0.2411], ["O", "2i", 0.3119, 0.3679, 0.2252], ["O", "2i", 0.422, 0.3414, 0.8887], ["O", "2i", 0.4812, 0.8837, 0.8462]], "relaxed_in": "r²SCAN", "starting_structure": "a measured one from the Crystallography Open Database"}, "ground_state": {"method": "r²SCAN", "program": "dft", "energy_above_hull_meV_per_atom": 0, "magnetic_order": "none"}, "notes_on_the_results": {"notes": ["The holes are so heavy that they may hop rather than move in bands, which the calculation assumes.", "The bands are r²SCAN's, corrected by a fit to HSE06's own levels at 37 k-points. Near the edges the fit misses a point that is left out of it by about 4 meV, on average.", "The bands have a gap of 5.03 eV, against a gap of 3.96 eV in r²SCAN with spin–orbit coupling.", "Within 0.3 eV of their top, the valence bands have maxima at a point near k = (−0.65, 0.42, 0.4) (2 valleys), at the zone-boundary point k = (−0.5, 0.5, 0.5) (one valley, 0.10 eV lower), at a point near k = (0.02, −0.22, 0.13) (2 valleys, 0.13 eV lower), at the zone-boundary point k = (−0.5, 0.5, 0.5) (one valley, 0.14 eV lower) and further off at other points. Here k is in the reciprocal axes of the conventional cell. Valleys with a barrier of under 15 meV between them count as one.", "The highest power factor is sought among the dopings of 10¹⁷ to 10²¹ per cm³ that give the coefficient the carriers' own sign, and leave the Fermi level within 0.5 eV of the gap. At 600 and 900 K it is still rising at one of those limits."]}, "run_times": {"this_property": ["r²SCAN+SOC single point with band energies, 4 runs (24 atoms, 36 k-points): from 23 s (bands at 7 k-points) to 73 s (bands at 71 k-points) on 16 vCPUs (Intel Xeon), summing to 2.5 min.", "Gaussian-process model of a hybrid's correction to the bands, 3 runs: 1 to 2 s each on 4 vCPUs (Intel Xeon), summing to 5 s.", "HSE06+SOC single point with band energies, 3 runs (24 atoms, 12 k-points, light settings): from 96 s (bands at 12 k-points) to 2.3 min (bands at 9 k-points) on 32 vCPUs (Intel Xeon), summing to 5.7 min.", "BoltzTraP2, band interpolation and Boltzmann transport (24 atoms, 25 bands, 71 irreducible k-points): 8 s on 4 vCPUs (Intel Xeon).", "BoltzTraP2, band interpolation and search for valleys (24 atoms, 25 bands, 71 irreducible k-points): 2 s on 4 vCPUs (Intel Xeon).", "Together these used 3.7 vCPU-hours."]}}